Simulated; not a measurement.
{"property": "formation energy and charge levels of a defect in a 2D semiconductor or insulator", "host": "monolayer ZrS₂ (1T)", "formula": "ZrS2", "defect": "Co on a site of Zr", "symbol": "Co_Zr", "series": ["Atoms on a site of Zr, in monolayer ZrS₂, with what is put in changing", "Monolayers with Co on the site of a cation, with the host changing"], "method": "Plane-wave PAW DFT in our DFT code, on a free-standing monolayer that repeats only in its plane, with no symmetry and no vibrations. r²SCAN+rVV10 made 112 rough relaxations in a cell of 36 sites at one k-point, from different sites, remade bonds, random moves and net spins, and from the lowest neutral shapes among 120 relaxations in the learned potential PET-MAD and in another. r²SCAN+rVV10 relaxed the lowest few at each charge in the main cell of 108 sites at Γ, and HSE06, which has no dispersion here, relaxed the lowest few of those, and each charge's shape at the next. r²SCAN+rVV10 also tried HSE06's lowest. rev-vdW-DF2 relaxed only r²SCAN+rVV10's lowest, or failing that HSE06's. Each of these three functionals has its own lattice, which is held. Forces were brought under 0.025 eV/Å. The charges from −2 to +2 were tried. The screened hybrid is a single point on HSE06's structure. It is r²SCAN with a share of exact exchange that follows the sheet's calculated screening, from 9% at short range to 100% at long range. Spin–orbit coupling is only in the values that name it, which are single points with any moment along the normal. Each listed charge's lowest state in the main cell was tested by our DFT code's search for lower electronic states. A charged cell is corrected to a lone defect by our own form of the dielectric-slab correction (after Komsa and others, Phys. Rev. X 4, 031044), with r²SCAN+rVV10's static polarisabilities and the far atoms' potentials.", "lab_check_and_known_error": "This kind missed its lab check for levels, sites and ionisation energies, and passed it for the type of doping. The levels were measured by tunnelling in Mo and W dichalcogenides on substrates, while these sheets are free, and are themselves uncertain by 0.1 to 0.35 eV. With spin–orbit shifts added, HSE06's one-electron levels missed 21 measured depths by 0.30 eV on average (14% of the gap, against a mark of 10%), mostly by being shallower, and ordered 87% of clearly different pairs rightly. Its charge transition levels missed 12 by 0.29 eV (15%), the screened hybrid's by 0.27 (14%), and both ordered only 55% rightly. HSE06 had the measured type of doping in 24 of 26 cases, and the site, shape or spin in 10 of 14, some of them measured on thicker crystals, and two hosts' ionisation energies missed by 3% on average. Before doubtful measurements were set aside those were 25 of 29, 10 of 15 and, for three hosts, 6%. No formation energy was checked against a measurement. In r²SCAN+rVV10, and mostly in Mo and W dichalcogenides, a cell about twice as large moved formation energies and levels by 0.02 eV on average (under 1% of the mean energy or gap), though a shallow carrier's can move by 0.2. In that functional VASP repeated 49 formation energies to 0.02 eV on average (0.7% of their mean size), and 99 levels to under 0.01 eV (0.3% of the gap). In 59 cases from across this kind, a search with three times the starts found an HSE06 state that was over 0.1 eV lower (4% of a typical gap) at 10 of 195 charges, by up to 0.85 eV, though at none in a Mo or W dichalcogenide.", "definitions": "A defect counts as named while its guests stay near their sites and no other atom leaves its own by most of a bond. Other defects of the same atoms, such as swaps, weren't searched in full. Charge transition levels are thermodynamic, between the lowest shapes and spins found at each charge, and include the weakly screened energy of charging a sheet in vacuum. Of the band gaps, only the screened hybrid's and G₀W₀'s have that energy too, so a level just beyond another method's edge (a negative depth) can be inside a free sheet's gap. The screened hybrid's depths can be a few tenths of an eV too large, as its gap is mostly wider than G₀W₀'s and lacks spin–orbit coupling. A substrate or a dielectric would narrow the gap, and make donors and acceptors shallower. A carrier spreads over the cell if its mean weight on the outer half of the atoms is over 60% of that on all. A charge that is only such a carrier isn't counted, and a method that doesn't hold a charge has no value for its levels. A defect that is positive at mid-gap acts as a donor, and one that is negative as an acceptor, while a neutral one may still be a deep trap. There two charges are given where a level lies within 0.1 eV, and a neutral defect's spread carrier counts as given up. The screening length is 2π times the in-plane polarisability. One-electron levels are Kohn–Sham eigenvalues above that method's valence band, aligned by the far atoms with no charge correction. They're among the ten bands on either side of the last filled one, less those that spread over the cell. Without spin or spin–orbit coupling each holds two electrons. HSE06's solid reservoirs have r²SCAN+rVV10's cells, which are scaled to its own minimum unless they hold layers, chains or molecules. In a limit that is rich in one of the host's elements, the monolayer sets the other's, and no further compound is considered. A method in which the monolayer is unstable against its elements has no such limits. Heights count from the bent sheet, and nearest atoms are in Å from the defect's middle, with z along the normal. Moments are Hirshfeld's. A small v is a vacancy.", "notes": ["The functionals differ over magnetic metals, and HSE06 suits them least, so formation energies from metallic Co are less sure, though the levels don't rest on that. In HSE06, r²SCAN+rVV10 and rev-vdW-DF2 that metal has 2.0, 1.7 and 1.6 μB, and a cohesion of 3.2, 4.9 and 5.2 eV an atom.", "Co_Zr(+1) is counted, in r²SCAN+rVV10 and the runs that start from it, with a net spin of 0 μB and another shape. There: One Co lies 0.41 Å sideways from a site of Zr, with 6 S at 2.26 (×4) and 2.40 (×2) Å and 3 Zr at 3.25 and 3.42 (×2) Å. Around a taken site of Zr, S–S has closed from 3.68 to 3.15 Å, S–S has closed from 3.58 to 3.15 Å and S–S has closed from 3.68 to 3.16 Å. Of the host's atoms, these have drawn together: S–S from 3.58 to 2.15 Å. The sheet bends by 0.3 Å across the cell.", "Co_Zr(0) is counted, in r²SCAN+rVV10 and the runs that start from it, with a net spin of 1 μB and another shape. There: One Co lies on a site of Zr, with 6 S at 2.35 (×5) and 2.36 Å.", "Co_Zr(-1) is counted, in r²SCAN+rVV10 and the runs that start from it, with a net spin of 0 μB.", "In the screened hybrid the charge +2 is stable over less than 0.15 eV, which is within the method's error.", "In HSE06 the charge -1 is stable over less than 0.15 eV, which is within the method's error."], "host_values": {"lattice_constants_Å": {"HSE06": [3.678], "r²SCAN+rVV10": [3.678], "rev-vdW-DF2": [3.664]}, "bonds_in_HSE06_Å": {"Zr–S": [2.56]}, "band_gap_eV": {"HSE06": 2.05, "screened hybrid": 2.86, "r²SCAN+rVV10": 1.54, "rev-vdW-DF2": 1.14, "r²SCAN+rVV10 with spin–orbit coupling": 1.49, "G₀W₀ from r²SCAN, on HSE06's structure": 2.77}, "valence_band_from_the_vacuum_eV": {"HSE06": -7.11, "screened hybrid": -7.51, "r²SCAN+rVV10": -6.8, "rev-vdW-DF2": -6.59, "r²SCAN+rVV10 with spin–orbit coupling": -6.76}, "static_screening_length_in_r²SCAN+rVV10_Å": 122.3, "carriers_trapped_by_the_perfect_sheet": {"about": "In the same cells and methods, the sheet with no defect was searched for a pair of holes or of electrons that traps itself, from joined atoms and broken bonds, and in HSE06 for a single carrier, from a few distortions. A positive depth means that they are lower trapped than in the band, and a negative one that the state is metastable. No barrier to trapping was calculated, and none of this was checked against a measurement.", "states": [{"carriers": "two holes", "structure_in_HSE06": "Of the host's atoms, these have drawn together: S–S from 3.68 to 2.08 Å. Of the host's atoms, these have drawn apart: S–Zr from 2.56 to 3.67 Å (×2). The sheet bends by 0.3 Å across the cell.", "transition": "(+2/0)", "above_the_valence_band_eV": {"HSE06": -0.04, "screened hybrid": 0.24, "r²SCAN+rVV10": -0.44}}]}, "formation_energy_eV_per_formula_unit": {"HSE06": -5.29, "r²SCAN+rVV10": -5.19, "rev-vdW-DF2": -4.7}}, "formation_energy_when_neutral_eV": {"caution": "Some of these results are doubtful; see the notes after them.", "from hcp Co and hcp Zr": {"HSE06": 5.42, "r²SCAN+rVV10": 5.91, "rev-vdW-DF2": 5.42}, "on the two limits": "They are lower bounds, since a guest's own compounds with the host's elements may form first, which can raise them by several eV.", "Zr-rich, with Co from hcp Co": {"HSE06": 5.42, "r²SCAN+rVV10": 5.91, "rev-vdW-DF2": 5.42}, "S-rich, with Co from hcp Co": {"HSE06": 0.13, "r²SCAN+rVV10": 0.72, "rev-vdW-DF2": 0.72}, "notes_on_the_results": {"caution": ["At the charge 0, r²SCAN+rVV10 has another shape or spin than HSE06, and rev-vdW-DF2 starts from that."]}}, "charge_with_the_Fermi_level_at_mid_gap": {"HSE06": "0 or -1", "screened hybrid": "-1", "r²SCAN+rVV10": "-1", "rev-vdW-DF2": "-1"}, "charges_stable_within_the_gap": {"HSE06": [1, 0, -1, -2], "screened hybrid": [2, 1, 0, -1, -2]}, "charge_transition_levels": [{"transition": "(+2/+1)", "from_the_vacuum_eV": {"HSE06": -7.27, "screened hybrid": -7.2, "r²SCAN+rVV10": -7.09, "rev-vdW-DF2": -7.12, "r²SCAN+rVV10 with spin–orbit coupling": -7.09}, "above_the_valence_band_eV": {"HSE06": -0.16, "screened hybrid": 0.3, "r²SCAN+rVV10": -0.29, "rev-vdW-DF2": -0.52, "r²SCAN+rVV10 with spin–orbit coupling": -0.33}, "below_the_conduction_band_eV": {"HSE06": 2.21, "screened hybrid": 2.55, "r²SCAN+rVV10": 1.82, "rev-vdW-DF2": 1.66, "r²SCAN+rVV10 with spin–orbit coupling": 1.82}, "notes_on_the_results": {"caution": ["In HSE06 and the screened hybrid the perfect sheet's own level for trapped holes is deeper than this one or within 0.2 eV of it, so in this step the defect holds them little better, if at all. At the charge +1, r²SCAN+rVV10 has another shape or spin than HSE06, and rev-vdW-DF2 starts from that."]}}, {"transition": "(+1/0)", "from_the_vacuum_eV": {"HSE06": -6.86, "screened hybrid": -6.74, "r²SCAN+rVV10": -6.77, "rev-vdW-DF2": -6.62, "r²SCAN+rVV10 with spin–orbit coupling": -6.78}, "above_the_valence_band_eV": {"HSE06": 0.25, "screened hybrid": 0.76, "r²SCAN+rVV10": 0.03, "rev-vdW-DF2": -0.03, "r²SCAN+rVV10 with spin–orbit coupling": -0.02}, "below_the_conduction_band_eV": {"HSE06": 1.81, "screened hybrid": 2.09, "r²SCAN+rVV10": 1.5, "rev-vdW-DF2": 1.17, "r²SCAN+rVV10 with spin–orbit coupling": 1.51}, "notes_on_the_results": {"caution": ["At the charge +1, r²SCAN+rVV10 has another shape or spin than HSE06, and rev-vdW-DF2 starts from that. At the charge 0, r²SCAN+rVV10 has another shape or spin than HSE06, and rev-vdW-DF2 starts from that."]}}, {"transition": "(0/-1)", "from_the_vacuum_eV": {"HSE06": -6.08, "screened hybrid": -6.32, "r²SCAN+rVV10": -6.33, "rev-vdW-DF2": -6.35, "r²SCAN+rVV10 with spin–orbit coupling": -6.32}, "above_the_valence_band_eV": {"HSE06": 1.03, "screened hybrid": 1.18, "r²SCAN+rVV10": 0.47, "rev-vdW-DF2": 0.25, "r²SCAN+rVV10 with spin–orbit coupling": 0.44}, "below_the_conduction_band_eV": {"HSE06": 1.02, "screened hybrid": 1.67, "r²SCAN+rVV10": 1.06, "rev-vdW-DF2": 0.89, "r²SCAN+rVV10 with spin–orbit coupling": 1.05}, "notes_on_the_results": {"caution": ["At the charge 0, r²SCAN+rVV10 has another shape or spin than HSE06, and rev-vdW-DF2 starts from that. At the charge -1, r²SCAN+rVV10 has another shape or spin than HSE06, and rev-vdW-DF2 starts from that."]}}, {"transition": "(-1/-2)", "caution": "Some of these results are doubtful; see the notes after them.", "from_the_vacuum_eV": {"HSE06": -5.93, "screened hybrid": -5.83, "r²SCAN+rVV10": -5.3, "rev-vdW-DF2": -4.64, "r²SCAN+rVV10 with spin–orbit coupling": -5.3}, "above_the_valence_band_eV": {"HSE06": 1.18, "screened hybrid": 1.67, "r²SCAN+rVV10": 1.5, "rev-vdW-DF2": 1.96, "r²SCAN+rVV10 with spin–orbit coupling": 1.46}, "below_the_conduction_band_eV": {"HSE06": 0.88, "screened hybrid": 1.18, "r²SCAN+rVV10": 0.04, "rev-vdW-DF2": -0.82, "r²SCAN+rVV10 with spin–orbit coupling": 0.03}, "notes_on_the_results": {"caution": ["At the charge -1, r²SCAN+rVV10 has another shape or spin than HSE06, and rev-vdW-DF2 starts from that."]}}], "agreement_of_the_methods": "HSE06, r²SCAN+rVV10 and rev-vdW-DF2 agree on the sign of the formation energy from the elements, and span 0.49 eV, or 8% of the largest. HSE06, screened hybrid, r²SCAN+rVV10 and rev-vdW-DF2 agree on its charge at mid-gap, though a level lies close to there. From the vacuum, the 4 functionals' (+2/+1) levels span 0.18 eV, or 9% of HSE06's gap. From the vacuum, the 4 functionals' (+1/0) levels span 0.24 eV, or 12% of HSE06's gap. From the vacuum, the 4 functionals' (0/-1) levels span 0.27 eV, or 13% of HSE06's gap. From the vacuum, the 4 functionals' (-1/-2) levels span 1.29 eV, or 63% of HSE06's gap.", "states": [{"charge": 2, "method": "HSE06", "net_spin_μB": 1, "structure": "One Co lies 0.09 Å along the normal and 0.05 Å sideways from a site of Zr, with 6 S at 2.27 (×2), 2.30 (×2), 2.36 and 2.40 Å. Of the host's atoms, these have drawn together: S–S from 3.68 to 2.01 Å. Of the host's atoms, these have drawn apart: S–Zr from 2.56 to 3.66 Å and S–Zr from 2.56 to 3.67 Å. The sheet bends by 0.2 Å across the cell.", "largest_moments_μB": ["Co 1.51", "S -0.17", "S -0.11", "S -0.11", "S -0.07"], "Bader_charges_e": ["Co +0.93"], "one_electron_levels_in_the_gap_eV": {"HSE06": ["1.38 (×2): up, empty, 65% on S, 22% on Co, 13% on Zr", "2.01: down, empty, 44% on S, 40% on Zr, 17% on Co"], "r²SCAN+rVV10 with spin–orbit coupling": ["0.64: empty", "1.06: empty", "1.09: empty", "1.20: empty"]}, "charge_correction_eV": 1.76, "nearest_atoms": ["Co 0.00 0.00 -0.21", "S 0.55 1.48 1.47", "S 1.56 -0.26 1.46", "S 0.11 -1.93 -1.41", "S -1.61 1.07 -1.41", "S -1.65 -0.95 1.18", "S 1.74 1.01 -1.51", "Zr -3.61 0.03 -0.12", "Zr -1.78 -3.14 -0.12", "Zr 2.03 3.22 -0.28", "Zr 3.81 0.14 -0.28", "Zr 1.86 -3.43 -0.34", "Zr -2.04 3.33 -0.34"], "next_states_found": [{"higher_by_eV": {"HSE06": 0.18}, "net_spin_μB": 1, "structure": "One Co lies 0.41 Å sideways from a site of Zr, with 6 S at 2.20 (×2), 2.30 (×2) and 2.40 (×2) Å and 3 Zr at 3.38 and 3.50 (×2) Å. Around a taken site of Zr, S–S has closed from 3.68 to 3.19 Å (×2). Of the host's atoms, these have drawn together: S–S from 3.57 to 2.13 Å. The sheet bends by 0.3 Å across the cell."}, {"higher_by_eV": {"HSE06": 0.29}, "net_spin_μB": 3, "structure": "One Co lies 0.17 Å along the normal and 0.15 Å sideways from a site of Zr, with 6 S at 2.24 (×2), 2.32 (×2), 2.54 and 2.68 Å and 2 Zr at 3.56 Å. Of the host's atoms, these have drawn together: S–S from 3.68 to 1.99 Å. Of the host's atoms, these have drawn apart: S–Zr from 2.56 to 3.62 Å and S–Zr from 2.56 to 3.63 Å. The sheet bends by 0.3 Å across the cell."}]}, {"charge": 1, "method": "HSE06", "net_spin_μB": 2, "structure": "One Co lies 0.35 Å along the normal and 0.54 Å sideways from a site of Zr, with 5 S at 2.22 (×2), 2.29, 2.38 and 2.40 Å and 2 Zr at 3.22 and 3.34 Å. From it, that site's other neighbours are 1 S at 3.53 Å. Of the host's atoms, these have drawn together: S–S from 3.57 to 2.12 Å. The sheet bends by 0.5 Å across the cell.", "largest_moments_μB": ["Co 2.06", "S -0.09", "S -0.08", "S 0.06"], "Bader_charges_e": ["Co +0.96"], "one_electron_levels_in_the_gap_eV": {"HSE06": ["1.03: up, empty, 71% on S, 21% on Co, 9% on Zr"], "r²SCAN+rVV10 with spin–orbit coupling": ["0.04 (×2): filled", "1.15 (×2): empty", "1.45 (×2): empty"]}, "charge_correction_eV": 0.45, "nearest_atoms": ["Co 0.00 0.00 -0.34", "S 0.08 -2.26 -0.66", "S 1.31 -1.57 0.92", "S -1.96 0.47 -1.25", "S 0.01 1.59 1.21", "S 1.79 0.61 -1.79", "S -2.09 -1.64 1.99", "Zr 1.80 2.67 -0.36", "Zr -1.93 2.70 -0.02", "Zr -3.68 -0.58 0.50", "Zr 3.65 -0.47 -0.47", "Zr -1.99 -3.69 0.68", "S -0.16 3.74 -1.58"], "next_states_found": [{"higher_by_eV": {"HSE06": 0.11}, "net_spin_μB": 2, "structure": "One Co lies 0.08 Å along the normal and 0.13 Å sideways from a site of Zr, with 6 S at 2.31 (×3), 2.33, 2.61 and 2.75 Å and 2 Zr at 3.50 Å. Of the host's atoms, these have drawn together: S–S from 3.68 to 2.01 Å. Of the host's atoms, these have drawn apart: S–Zr from 2.56 to 3.59 Å and S–Zr from 2.56 to 3.68 Å. The sheet bends by 0.2 Å across the cell."}, {"higher_by_eV": {"HSE06": 0.15}, "net_spin_μB": 4, "structure": "One Co lies 0.26 Å along the normal and 0.62 Å sideways from a site of Zr, with 5 S at 2.21, 2.24, 2.37, 2.43 and 2.47 Å and 2 Zr at 3.21 and 3.24 Å. From it, that site's other neighbours are 1 S at 3.26 Å. Of the host's atoms, these have drawn together: S–S from 3.57 to 2.13 Å. The sheet bends by 0.3 Å across the cell."}]}, {"charge": 0, "method": "HSE06", "net_spin_μB": 3, "structure": "One Co lies 0.29 Å along the normal and 0.58 Å sideways from a site of Zr, with 5 S at 2.32, 2.36, 2.42 (×2) and 2.48 Å and 2 Zr at 3.15 and 3.19 Å. From it, that site's other neighbours are 1 S at 3.23 Å. Of the host's atoms, these have drawn together: S–S from 3.57 to 2.14 Å. The sheet bends by 0.3 Å across the cell.", "largest_moments_μB": ["Co 2.53", "S 0.08", "S 0.08", "S 0.06", "S 0.05"], "Bader_charges_e": ["Co +1.00"], "one_electron_levels_in_the_gap_eV": {"HSE06": ["0.02: up, filled, 86% on S, 8% on Zr, 6% on Co"], "r²SCAN+rVV10 with spin–orbit coupling": ["0.69: empty", "0.99 (×2): empty", "1.44 (×2): empty"]}, "nearest_atoms": ["Co 0.00 0.00 -0.30", "S 1.43 -1.66 0.86", "S 0.26 -2.35 -0.80", "S -1.96 0.54 -1.43", "S 0.09 1.67 1.36", "S 1.88 0.60 -1.71", "S -1.92 -1.60 1.75", "Zr -1.78 2.58 -0.02", "Zr 1.85 2.60 -0.18", "Zr -3.55 -0.58 0.24", "Zr -1.84 -3.70 0.53", "Zr 3.72 -0.53 -0.44", "S -0.02 3.71 -1.53"], "next_states_found": [{"higher_by_eV": {"HSE06": 0.34}, "net_spin_μB": 1, "structure": "One Co lies on a site of Zr, with 6 S at 2.37 Å."}, {"higher_by_eV": {"HSE06": 0.79}, "net_spin_μB": 1, "structure": "One Co lies on a site of Zr, with 6 S at 2.37 (×4), 2.69 and 2.71 Å and 2 Zr at 3.58 Å. The sheet bends by 0.2 Å across the cell. Its moments are opposed (a broken-symmetry state), so this isn't a true gap between multiplets."}]}, {"charge": -1, "method": "HSE06", "net_spin_μB": 2, "structure": "One Co lies on a site of Zr, with 6 S at 2.37 (×4) and 2.70 (×2) Å and 2 Zr at 3.56 Å. The sheet bends by 0.2 Å across the cell.", "largest_moments_μB": ["Co 2.18", "S -0.08", "S -0.08", "S -0.08", "S -0.08", "S 0.06", "S 0.06"], "Bader_charges_e": ["Co +1.04"], "one_electron_levels_in_the_gap_eV": {"HSE06": ["1.33: up, empty, 65% on S, 21% on Co, 14% on Zr"], "r²SCAN+rVV10 with spin–orbit coupling": ["0.01 (×2): filled"]}, "charge_correction_eV": 0.45, "nearest_atoms": ["Co 0.00 0.00 0.00", "S 1.75 -0.93 1.29", "S -0.07 -1.98 -1.29", "S -1.76 0.93 -1.30", "S 0.07 1.98 1.30", "S 1.87 1.08 -1.62", "S -1.87 -1.08 1.62", "Zr -1.78 3.08 0.00", "Zr 1.78 -3.09 0.00", "Zr 1.85 3.11 -0.22", "Zr 3.62 0.04 -0.22", "Zr -1.85 -3.11 0.22", "Zr -3.62 -0.05 0.22"], "next_states_found": [{"higher_by_eV": {"HSE06": 0.09}, "net_spin_μB": 0, "structure": "One Co lies on a site of Zr, with 6 S at 2.37 Å and 6 Zr at 3.57 Å."}, {"higher_by_eV": {"HSE06": 0.31}, "net_spin_μB": 4, "structure": "One Co lies on a site of Zr, with 6 S at 2.45 (×2) and 2.51 (×4) Å and 6 Zr at 3.60 Å."}]}, {"charge": -2, "method": "HSE06", "net_spin_μB": 3, "structure": "One Co lies on a site of Zr, with 6 S at 2.56 Å and 6 Zr at 3.56 Å.", "largest_moments_μB": ["Co 2.61"], "Bader_charges_e": ["Co +1.08"], "one_electron_levels_in_the_gap_eV": {"HSE06": ["0.11 (×2): up, filled, 78% on S, 12% on Co, 10% on Zr"], "r²SCAN+rVV10 with spin–orbit coupling": ["0.15: filled", "0.19: filled", "0.34 (×2): filled"]}, "charge_correction_eV": 1.79, "nearest_atoms": ["Co 0.00 0.00 0.00", "S 1.84 1.06 -1.44", "S 0.00 -2.12 -1.44", "S -1.84 -1.06 1.44", "S -1.84 1.06 -1.44", "S 0.00 2.13 1.44", "S 1.84 -1.06 1.44", "Zr -1.78 3.09 0.00", "Zr 1.78 -3.09 0.00", "Zr 1.78 3.09 0.00", "Zr -1.78 -3.08 0.00", "Zr 3.56 0.00 0.00", "Zr -3.56 0.00 0.00"]}], "lowest_neutral_shapes_of_the_search": [{"method": "r²SCAN+rVV10, roughly, in the small cell", "above_the_lowest_eV": 0.0, "net_spin_μB": 1, "structure": "One Co lies on a site of Zr, with 6 S at 2.36 Å."}, {"method": "r²SCAN+rVV10, roughly, in the small cell", "above_the_lowest_eV": 0.43, "net_spin_μB": 3, "structure": "One Co lies 0.28 Å along the normal and 0.60 Å sideways from a site of Zr, with 5 S at 2.30, 2.33, 2.37 and 2.40 (×2) Å and 2 Zr at 3.11 and 3.15 Å. From it, that site's other neighbours are 1 S at 3.29 Å. Of the host's atoms, these have drawn together: S–S from 3.58 to 2.17 Å. The sheet bends by 0.2 Å across the cell."}, {"method": "r²SCAN+rVV10, roughly, in the small cell", "above_the_lowest_eV": 1.05, "net_spin_μB": 3, "structure": "One Co lies 0.07 Å along the normal and 0.38 Å sideways from a site of Zr, with 5 S at 2.33 (×2) and 2.44 (×3) Å and 2 Zr at 3.25 Å. From it, that site's other neighbours are 1 S at 3.12 Å. Of the host's atoms, these have drawn together: S–S from 3.68 to 2.09 Å. Of the host's atoms, these have drawn apart: S–Zr from 2.57 to 3.50 Å and S–Zr from 2.57 to 3.53 Å."}], "run_times": ["r²SCAN+rVV10 single point in our DFT code (36 atoms): 11 s on 4 vCPUs (AMD EPYC).", "r²SCAN+rVV10 rough relaxations of the search, up to eight in turn, in our DFT code, 23 runs (36 atoms): 68 to 1,119 s each on 4 vCPUs (AMD EPYC 9755).", "relaxations with a learned potential, and not DFT (36 atoms): 7 s on one shared H100.", "relaxations with the learned potential PET-MAD, and not DFT (36 atoms): 59 s on 16 vCPUs (Intel Xeon).", "r²SCAN+rVV10 single point in our DFT code, 7 runs (108 atoms): 44 to 294 s each on 16 vCPUs (AMD EPYC, AMD EPYC 9755, Intel Xeon 6975P-C).", "r²SCAN+rVV10 relaxation in our DFT code, 18 runs (108 atoms): 115 to 623 s each on 16 vCPUs (AMD EPYC 9755, Intel Xeon 6975P-C, Intel Xeon Platinum 8259CL, Intel Xeon Platinum 8488C).", "HSE06 single point in our DFT code (108 atoms): 15 s on one H200.", "HSE06 relaxation in our DFT code, 26 runs (108 atoms): 12 to 56 s each on one H100.", "HSE06 search for a lower electronic state in our DFT code, 7 runs (108 atoms): 63 to 88 s each on one H100.", "r²SCAN+rVV10 search for a lower electronic state in our DFT code, 7 runs (108 atoms): 494 to 2,391 s each on 16 vCPUs (AMD EPYC 9755, Intel Xeon 6975P-C, Intel Xeon Platinum 8488C).", "screened hybrid single point in our DFT code (108 atoms): 37 s on one H200.", "screened hybrid single point with a search for a lower electronic state in our DFT code, 5 runs (108 atoms): 159 to 198 s each on one H100.", "rev-vdW-DF2 single point in our DFT code (108 atoms): 21 s on 16 vCPUs (AMD EPYC).", "rev-vdW-DF2 relaxation with a search for a lower electronic state in our DFT code, 5 runs (108 atoms): 92 to 401 s each on 16 vCPUs (AMD EPYC 9755, Intel Xeon 6975P-C).", "r²SCAN+rVV10 spin–orbit single point in our DFT code (108 atoms): 15 s on one H200.", "r²SCAN+rVV10 spin–orbit single point with a search for a lower electronic state in our DFT code, 5 runs (108 atoms): 21 to 71 s each on one H100."]}